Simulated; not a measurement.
{"formula": "RuP4", "space_group": "P-1", "property": "dielectric response", "method": {"name": "r²SCAN perturbation theory, at 0 K", "program": "dft"}, "notes": ["In our tests on crystals that have gaps under 1.5 eV and no Pb or Bi, the electronic permittivity was up to 40% off.", "The indices and the reflectance, at normal incidence, hold well below the gap and above the vibrations, and the polarisability is by Clausius and Mossotti's relation. A single permittivity is a mean over directions, and the single index and the reflectance follow from the mean electronic permittivity. The principal indices are listed lowest first, and the birefringence is their spread.", "Tensors have x along a and y in the plane of a and b, and a Born tensor is that of the atom at its site's listed position, with a row for each direction of the field. An element's sites are numbered in the structure's order.", "The listed frequencies are harmonic, at Γ and transverse, with each degenerate set given once. Stability away from Γ wasn't calculated.", "The remaining notes are on the crystal's structure and ground state.", "The gap in r²SCAN is typically 20 to 30% too narrow, by our tests."], "caution": "Some of these results are doubtful; see the notes after them.", "values": {"static_permittivity": 19.0, "electronic_permittivity": 15.4, "ionic_permittivity": 3.61, "refractive_index": 3.92, "principal_refractive_indices": [3.868, 3.901, 3.986], "birefringence": 0.118, "reflectance_below_the_gap": 0.352, "electronic_polarisability_Å3_per_formula_unit": 15.4, "static_permittivity_tensor": [[19.4, 0.2, 0], [0.2, 17.9, 0.1], [0, 0.1, 19.6]], "electronic_permittivity_tensor": [[15.3, 0, -0.2], [0, 15.0, -0.2], [-0.2, -0.2, 15.8]], "born_charges_e": [{"site": "Ru1", "mean": -5.23, "tensor": [[-5.88, -0.36, 0.22], [-0.43, -4.51, -0.33], [0.5, -0.16, -5.28]]}, {"site": "Ru2", "mean": -4.88, "tensor": [[-5.22, 0, -0.23], [-0.34, -4.41, -0.26], [-0.48, -0.43, -5.02]]}, {"site": "P1", "mean": 1.47, "tensor": [[1.74, -0.1, -0.35], [-0.11, 1.32, -0.01], [-0.09, 0.07, 1.35]]}, {"site": "P2", "mean": 1.57, "tensor": [[1.55, 0.24, -0.06], [0.33, 1.79, -0.05], [-0.34, 0.1, 1.37]]}, {"site": "P3", "mean": 1.42, "tensor": [[1.38, 0.24, -0.11], [0.31, 1.46, 0.17], [0.15, 0.12, 1.43]]}, {"site": "P4", "mean": 1.14, "tensor": [[1.09, 0.19, 0.18], [0.28, 1.02, 0.2], [0.06, -0.05, 1.32]]}, {"site": "P5", "mean": 0.94, "tensor": [[1.19, -0.26, 0.16], [-0.23, 0.53, 0.16], [0.06, 0.43, 1.09]]}, {"site": "P6", "mean": 0.94, "tensor": [[1.2, -0.13, 0.3], [-0.02, 0.53, -0.04], [0.4, -0.16, 1.1]]}], "infrared_active_frequencies_cm-1": [184, 190, 202, 214, 232, 243, 258, 265, 288, 291, 304, 320, 340, 352, 378, 415, 432, 454, 458, 501, 519], "permittivity_that_each_adds": [0.02, 0.01, 0.04, 0.23, 0.04, 0.38, 0.03, 0.63, 1.21, 0.23, 0.14, 0.11, 0.26, 0.14, 0.03, 0.01, 0.04, 0.02, 0.03, 0.0, 0.0], "other_optical_frequencies_cm-1": [184, 188, 218, 236, 236, 259, 276, 308, 328, 340, 366, 386, 394, 409, 456, 469, 477, 481, 489, 518, 529], "highest_polar_longitudinal_frequency_cm-1": 519}, "structure": {"cell": {"a": 4.732, "b": 7.17, "c": 7.548, "alpha": 111.1, "beta": 90.37, "gamma": 100.52}, "sites": [["Ru", "1a", 0, 0, 0], ["Ru", "2i", 0.0587, 0.6265, 0.3291], ["P", "2i", 0.1787, 0.1616, 0.7849], ["P", "2i", 0.2059, 0.7042, 0.8759], ["P", "2i", 0.273, 0.4272, 0.4508], ["P", "2i", 0.3409, 0.914, 0.5625], ["P", "2i", 0.3912, 0.1691, 0.2316], ["P", "2i", 0.4016, 0.6317, 0.0993]], "relaxed_in": "r²SCAN", "starting_structure": "a measured one from the Crystallography Open Database"}, "ground_state": {"method": "r²SCAN", "program": "dft", "energy_above_hull_meV_per_atom": 0, "magnetic_order": "none"}, "notes_on_the_results": {"notes": ["The k-mesh may be coarse for the vibrations. It wasn't refined further, since a small error in their forces would change the static permittivity by under 4%.", "Of the 3.61 that the ions add to the mean permittivity, 1.21 comes from the vibration at 288 cm⁻¹ (kinetic energy 52% P and 48% Ru), 0.63 from that at 265 cm⁻¹ (68% P and 32% Ru) and 0.38 from that at 243 cm⁻¹ (76% P and 24% Ru). The lowest vibration that adds 0.1 or more is at 214 cm⁻¹ (63% P and 37% Ru), and adds 0.23. The polar vibrations' mean frequency, weighted by what each adds and taken over inverse squares, is 278 cm⁻¹.", "The lowest optical vibration's kinetic energy is 75% Ru and 25% P, and the highest one's 100% P.", "The structure's symmetry forbids piezoelectricity."], "on_the_method": {"known_error": "In our tests against measurements, in r²SCAN, electronic permittivities over 5, in transition metals' compounds, were typically 16% too high (12 crystals), and static ones under 20 in those compounds were 13% off (10, mostly measured at room temperature)."}}, "run_times": {"this_property": ["r²SCAN DFPT Γ-point phonons, permittivity and Born charges with their ground state (15 atoms, 72 k-points, 240-point k-mesh for the density and further k-points of its own for the field's response): 2.2 min on 16 vCPUs (AMD EPYC)."]}}